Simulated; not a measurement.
{"title": "HF breaking the Ge–Ge back bond of (*Ge)₂(*GeH)Ge(SH), with H₂O as the proton's relay, on Ge(100)-(2×1), with one SH and one H on each dimer, and every SH on the same side of the row, at site 2", "sort": "cleavage of a back bond", "process": "chemical etching, by neutral molecules or atoms in a vacuum, with no ions, light or solvent", "equation": "(*Ge)₂(*GeH)Ge(SH) + HF(g) + H₂O(g) → (*Ge)(*GeH)GeF(SH) + *GeH + H₂O(g)", "notation": "A star marks an atom that is bound to the rest of the solid, a dot a dangling bond, and (g) one molecule or atom in the gas.", "surface": "Ge(100)-(2×1), with one SH and one H on each dimer, and every SH on the same side of the row.", "molecules": ["HF, hydrogen fluoride", "H₂O, water"], "series": [{"series": "A molecule breaks one of a surface atom's bonds (the proton's relay: H₂O; the surface: Ge(100)-(2×1), with one SH and one H on each dimer, and every SH on the same side of the row; the site: 2; the bond: to *Ge (a back bond); the atom's end groups: (SH); the atom's bonds to the solid: 3)", "what_changes": "the etchant", "here": "HF"}, {"series": "A molecule breaks one of a surface atom's bonds (the etchant: HF; the surface: Ge(100)-(2×1), with one SH and one H on each dimer, and every SH on the same side of the row; the site: 2; the bond: to *Ge (a back bond); the atom's end groups: (SH); the atom's bonds to the solid: 3)", "what_changes": "the proton's relay", "here": "H₂O"}, {"series": "A molecule breaks one of a surface atom's bonds (the etchant: HF; the proton's relay: H₂O; the surface: Ge(100)-(2×1), with one SH and one H on each dimer, and every SH on the same side of the row; the site: 2; the atom's end groups: (SH); the atom's bonds to the solid: 3; the kind of bond: one to the solid)", "what_changes": "the bond", "here": "to *Ge (a back bond)"}, {"series": "A molecule breaks one of a surface atom's bonds (the etchant: HF; the proton's relay: H₂O; the atom's end groups: (SH); the atom's bonds to the solid: 3; the kind of bond: one to the solid)", "what_changes": "the surface and its site, and where an atom has unlike bonds the one that breaks", "here": "Ge(100)-(2×1), with one SH and one H on each dimer, and every SH on the same side of the row; site 2; (*Ge)₂(*GeH)Ge(SH); bond to *Ge (a back bond)"}], "method": {"slab": "The slab was cut from the bulk crystal, with 7 atomic layers and an H-capped back. The lowest 2 layers and their H are held. The best arrangements from annealing with the learned potential PET-MAD-S were at most 0.01 eV lower in DFT. For this record DFT relaxed all but the 32 held atoms of the slab's 84 (Ge₅₆H₂₄S₄), in a periodic cell of 11.31 by 11.31 Å at 90° (1.28 nm²) that is 27.5 Å high.", "dft": "Plane-wave PAW DFT, with a cutoff of 570 eV (around which the plane waves fade out), a 2×2 mesh of k-points shifted from Γ by 0.5 and 0.5 of a step, Gaussian smearing of 0.01 eV and a dipole correction. Each gas is one molecule in a box, at the same cutoff. Structures were converged on r²SCAN+rVV10's own forces, to 0.03 eV/Å unless a doubt says otherwise, by our optimiser, in which a learned potential only chooses the next point. Each energy is then a single point with a search for lower electronic states, magnetic ones included. The values in HSE06-D3(BJ), rev-vdW-DF2, RPBE and ωB97M-V are such single points on r²SCAN+rVV10's structures, and not those methods' own minima or saddles. RPBE has no dispersion term, so can put a state that dispersion binds, as it does a large adsorbed molecule, far too high.", "search": "Paths were searched with the potential PET-MAD (PET-MAD-S 1.6, learned from r²SCAN without spin), with D3(BJ) added. From 2 choices of reacting atoms it relaxed 172 poses with the bonds half made, tried to climb from 22 of them to saddles, and drove the bonds from 16 other starts, and found 18 paths, repeats included. 6 of the lowest paths were then tried in DFT. The record gives one that runs downhill from the gas if there is one, and otherwise the lowest, preferring those without side reactions. Each saddle has a negative curvature in DFT, and was followed down on both sides. A lower path, or another reaction altogether, may exist. Any barrier between the gas and the path's start wasn't searched for in DFT. Beside those counts, a second search from 40 new starts, with another learned potential, offered DFT no further path. The lowest product was also sought by a second search, from new starts.", "zero_point_terms": "They are harmonic, from the vibrations of 15 atoms at and around the reacting bonds, with all the others held.", "warnings": "The optimiser's points go through the program's interface for dynamics, which can warn of a trajectory's energy whenever the search jumps to an unrelated structure. A real change of electronic state at a given structure shows against its single point, and is then listed as a doubt."}, "known_errors": ["Where 17 saddles from the same search were set against experiments, mostly for small molecules on silicon and metals, r²SCAN+rVV10's energy from the gas was off by 0.38 eV on average (70% of their mean size), and too low in 16. Against seven measured activation energies of eliminations from silanes, halodisilanes and germanes in the gas, r²SCAN+rVV10 with zero-point terms was off by 0.18 eV on average (8%), and missed our mark on the changes between like reactions (0.28 eV off, or about 100% of their mean size). On those molecules ωB97M-V (7%) and CCSD(T) (5%) met our marks. The highest step of one atom's removal didn't predict the measured activation energies of eight whole etches of Si and SiO₂, and missed our mark. Three of those, all by halogens or their atoms, had a stage for which no path to a stable product was found, and the other five were off by 0.8 eV on average (about 80%).", "In a random 44 steps with a whole barrier, a harder search from another seed moved that by a mean 0.04 eV (3%), and lowered no highest saddle by over 0.05 eV, but in two it found only a barrier 0.3 or 0.5 eV (5 or 48%) higher. Of eight with a partial or stray path, it lowered one by 1.05 eV (75% of those barriers' mean). Of 11 with no barrier, it gave a saddle in one. ", "Energies are electronic ones, extrapolated to no smearing, with no zero-point, thermal or entropy terms and no spin–orbit coupling. They hold for this slab and coverage, and the slab's size wasn't varied for this case."], "reacting_bonds": {"mechanism_searched": "The reacting Ge atom gains F, and the Ge atom from which it parts gains H. The proton goes by way of H₂O, which takes it and gives up one of its own.", "site_and_mechanism": "by a relay", "bonds_to_form": ["Ge49–F85", "O87–H86", "Ge42–H88"], "bonds_to_break": ["F85–H86", "O87–H88", "Ge49–Ge42"]}, "outcome": "Two saddles were found on the path.", "values": [{"quantity": "barrier", "definition": "The energy of saddle 2 less that of the adsorbed complex. It's the path's largest rise from a minimum to a later saddle. The path itself starts 0.17 eV above the latter, and no barrier between those two was calculated.", "eV": {"r²SCAN+rVV10": 1.89, "HSE06-D3(BJ)": 2.22, "rev-vdW-DF2": 1.78, "RPBE": 2.17, "ωB97M-V": 2.33}, "agreement": "The slab's 4 methods with dispersion span 0.55 eV, or 29% of r²SCAN+rVV10's value.", "zero_point_term_to_add_eV": {"r²SCAN+rVV10": -0.14}}, {"quantity": "saddle's energy from the gas", "definition": "The energy of saddle 2 less that of the reactants apart. It's negative where the saddle lies below the gas's level.", "eV": {"r²SCAN+rVV10": 0.79, "HSE06-D3(BJ)": 1.2, "rev-vdW-DF2": 0.79, "RPBE": 1.75, "ωB97M-V": 1.32}, "agreement": "The slab's 4 methods with dispersion agree on the sign, and span 0.53 eV, or 67% of r²SCAN+rVV10's value. RPBE, without dispersion, has the same sign as r²SCAN+rVV10.", "zero_point_term_to_add_eV": {"r²SCAN+rVV10": 0.02}}, {"quantity": "reverse barrier", "definition": "The energy of saddle 2 less that of the path's end. It's the largest such rise on the way back from the path's end.", "eV": {"r²SCAN+rVV10": 0.92, "HSE06-D3(BJ)": 1.05, "rev-vdW-DF2": 0.8, "RPBE": 0.91, "ωB97M-V": 1.38}, "agreement": "The slab's 4 methods with dispersion span 0.58 eV, or 63% of r²SCAN+rVV10's value.", "zero_point_term_to_add_eV": {"r²SCAN+rVV10": -0.06}}, {"quantity": "adsorption energy", "definition": "The energy of the adsorbed complex less that of the reactants apart. It's negative where the gas binds, before it reacts. Only places near the reacting sites were searched.", "eV": {"r²SCAN+rVV10": -1.11, "HSE06-D3(BJ)": -1.02, "rev-vdW-DF2": -0.99, "RPBE": -0.42, "ωB97M-V": -1.02}, "agreement": "The slab's 4 methods with dispersion agree on the sign, and span 0.12 eV, or 11% of r²SCAN+rVV10's value. RPBE, without dispersion, has the same sign as r²SCAN+rVV10.", "zero_point_term_to_add_eV": {"r²SCAN+rVV10": 0.16}}, {"quantity": "reaction energy", "definition": "The energy of the products apart less that of the reactants apart. It's negative where the step releases energy. The surface after was relaxed from this path's end, and may not be in its lowest form.", "eV": {"r²SCAN+rVV10": 0.37, "HSE06-D3(BJ)": 0.6, "rev-vdW-DF2": 0.43, "RPBE": 0.83, "ωB97M-V": 0.45}, "agreement": "The slab's 4 methods with dispersion agree on the sign, and span 0.23 eV, or 62% of r²SCAN+rVV10's value. RPBE, without dispersion, has the same sign as r²SCAN+rVV10.", "zero_point_term_to_add_eV": {"r²SCAN+rVV10": 0.0}}, {"quantity": "reaction energy to the lowest product found", "definition": "The same equation's energy, to the lowest product found, which another step's search on this surface had reached, and DFT relaxed again here. No path to that product was calculated. This case's series take this value. Its route or site: by a relay. In it Ge41 is bonded to H88, Ge36, Ge33 and Ge56; Ge49 is bonded to F85, S73, Ge52 and Ge42; F85 is bonded to Ge49; H88 is bonded to Ge41.", "eV": {"r²SCAN+rVV10": 0.13, "HSE06-D3(BJ)": 0.38, "rev-vdW-DF2": 0.23, "RPBE": 0.66, "ωB97M-V": 0.2}, "agreement": "The slab's 4 methods with dispersion agree on the sign, and span 0.25 eV, or 192% of r²SCAN+rVV10's value. RPBE, without dispersion, has the same sign as r²SCAN+rVV10."}, {"quantity": "reaction energy before anything leaves", "definition": "The energy of the path's end less that of the reactants apart.", "eV": {"r²SCAN+rVV10": -0.14, "HSE06-D3(BJ)": 0.15, "rev-vdW-DF2": 0.0, "RPBE": 0.84, "ωB97M-V": -0.06}, "agreement": "The slab's 4 methods with dispersion disagree on the sign, and span 0.29 eV, or 207% of r²SCAN+rVV10's value. RPBE, without dispersion, has the opposite sign to r²SCAN+rVV10.", "zero_point_term_to_add_eV": {"r²SCAN+rVV10": 0.08}}, {"quantity": "desorption energy of what leaves", "definition": "The energy of the products apart less that of the path's end. It includes the surface's relaxation afterwards, and no barrier to it was searched for. In r²SCAN+rVV10 its surface after the step lies 0.24 eV above the lowest product found, so a better way to the gas may need up to that much less.", "eV": {"r²SCAN+rVV10": 0.51, "HSE06-D3(BJ)": 0.45, "rev-vdW-DF2": 0.44, "RPBE": -0.01, "ωB97M-V": 0.51}, "agreement": "The slab's 4 methods with dispersion agree on the sign, and span 0.07 eV, or 14% of r²SCAN+rVV10's value.", "zero_point_term_to_add_eV": {"r²SCAN+rVV10": -0.09}}], "rate_constants": {"about": "log₁₀ of rates in s⁻¹ over one saddle at one site, by harmonic transition-state theory. Each takes its method's energies, and r²SCAN+rVV10's quantum vibrations of the atoms that the zero-point terms cover, with those under 50 cm⁻¹ raised to that. The spread is that of the methods with dispersion. It isn't the whole error, since tunnelling, other paths, anharmonic motion and the other atoms' entropy are left out. None is given where a barrier is too low for the theory, or from a molecule that the method binds by under 3kT. They haven't been checked against measurements, and aren't rates of growth or etching.", "tables": [{"of": "From the adsorbed complex over saddle 2. The molecule can desorb instead, so this doesn't rank gases by how readily they react.", "rates": [{"celsius": 25, "log10_per_second": {"r²SCAN+rVV10": -18.2, "HSE06-D3(BJ)": -23.7, "rev-vdW-DF2": -16.3, "RPBE": -22.9, "ωB97M-V": -25.7}, "spread_in_decades": 9.4}, {"celsius": 250, "log10_per_second": {"r²SCAN+rVV10": -5.6, "HSE06-D3(BJ)": -8.7, "rev-vdW-DF2": -4.5, "RPBE": -8.3, "ωB97M-V": -9.8}, "spread_in_decades": 5.3}, {"celsius": 600, "log10_per_second": {"r²SCAN+rVV10": 1.1, "HSE06-D3(BJ)": -0.7, "rev-vdW-DF2": 1.8, "RPBE": -0.5, "ωB97M-V": -1.4}, "spread_in_decades": 3.2}]}, {"of": "Backwards from the path's end over saddle 2. The molecule can desorb instead, so this doesn't rank gases by how readily they react.", "rates": [{"celsius": 25, "log10_per_second": {"r²SCAN+rVV10": -2.4, "HSE06-D3(BJ)": -4.6, "rev-vdW-DF2": -0.3, "RPBE": null, "ωB97M-V": -10.1}, "spread_in_decades": 9.8}, {"celsius": 250, "log10_per_second": {"r²SCAN+rVV10": 3.8, "HSE06-D3(BJ)": 2.6, "rev-vdW-DF2": 5.0, "RPBE": null, "ωB97M-V": -0.6}, "spread_in_decades": 5.6}, {"celsius": 600, "log10_per_second": {"r²SCAN+rVV10": 7.1, "HSE06-D3(BJ)": 6.4, "rev-vdW-DF2": 7.8, "RPBE": null, "ωB97M-V": 4.5}, "spread_in_decades": 3.3}]}]}, "states": {"about": "All of these are r²SCAN+rVV10's, unless a key names another method. An atom's number is its place in the cell, and a bonded neighbour is any atom within about 1.3 times the sum of the covalent radii, which at a saddle can be a mere contact. Energies count from the surface before the step, with any arriving gas far away. An imaginary wavenumber is from DFT's curvature along a direction that the optimiser's model gave, so its size is a lower limit. Stiff vibrations are the harmonic ones above 1300 cm⁻¹, of the atoms around the reacting bonds alone. Bader's charges are left out where their basins were doubtful, and on a slab with covalent bonds between like atoms, where their signs can mislead. Löwdin's are on another scale, and are too positive by the electrons that their orbitals miss, as their mean shows. A slab's gap and edges are those of the whole thin slab at its k-points, surface states and underside included, so they aren't the material's own. Those points omit Γ, so they can overstate even the slab's gap, and serve only to compare states. Where a molecule has no bound empty level, its LUMO is a state of its box. The dipole is the whole cell's, and is positive where its positive end is on top.", "in_order": [{"state": "the surface before the step", "is": "a minimum", "lengths_Å": {"Ge49–Ge42": 2.45}, "stiff_vibrations_per_cm": [2068, 2657], "bonded_neighbours_Å": {"Ge42": "Ge37 2.45, Ge50 2.45, Ge49 2.45, Ge34 2.47", "Ge49": "S73 2.26, Ge42 2.45, Ge41 2.46, Ge52 2.50"}, "loewdin_charges_e": {"Ge42": -0.01, "Ge49": 0.19, "mean of all atoms": 0.03}, "gap_eV": {"r²SCAN+rVV10": 1.38, "HSE06-D3(BJ)": 1.78}, "band_edges_from_the_vacuum_eV": {"r²SCAN+rVV10": {"highest_filled": -5.39, "lowest_empty": -4.02}, "HSE06-D3(BJ)": {"highest_filled": -5.61, "lowest_empty": -3.83}}, "dipole_e_Å": -0.36}, {"state": "the first arriving gas", "is": "a molecule of HF", "lengths_Å": {"F85–H86": 0.92}, "stiff_vibrations_per_cm": [4095], "bonded_neighbours_Å": {"F85": "H86 0.92", "H86": "F85 0.92"}, "loewdin_charges_e": {"F85": -0.46, "H86": 0.53, "mean of all atoms": 0.04}, "homo_lumo_gap_eV": {"r²SCAN+rVV10": 9.73, "HSE06-D3(BJ)": 10.74}}, {"state": "the second arriving gas", "is": "a molecule of H₂O", "lengths_Å": {"O87–H88": 0.96}, "stiff_vibrations_per_cm": [1643, 3811, 3912], "bonded_neighbours_Å": {"O87": "H88 0.96, H89 0.96", "H88": "O87 0.96"}, "loewdin_charges_e": {"O87": -0.73, "H88": 0.43, "mean of all atoms": 0.04}, "homo_lumo_gap_eV": {"r²SCAN+rVV10": 7.22, "HSE06-D3(BJ)": 7.97}}, {"state": "the adsorbed complex", "is": "a minimum off the path, the lowest that was found with the gas whole, which may lie at another site", "energy_eV": -1.11, "lengths_Å": {"O87–H86": 1.6, "F85–H86": 0.96, "O87–H88": 0.97, "H89–S81": 2.41, "H88–S83": 2.53}, "stiff_vibrations_per_cm": [1647, 2067, 2629, 3299, 3603, 3692], "bonded_neighbours_Å": {"S81": "H82 1.35, Ge55 2.26", "S83": "H84 1.35, Ge56 2.26", "F85": "H86 0.96", "H86": "F85 0.96", "O87": "H88 0.97, H89 0.97", "H88": "O87 0.97", "H89": "O87 0.97"}, "loewdin_charges_e": {"S81": -0.21, "S83": -0.23, "F85": -0.5, "H86": 0.47, "O87": -0.69, "H88": 0.41, "H89": 0.4, "mean of all atoms": 0.03}, "gap_eV": {"r²SCAN+rVV10": 1.39, "HSE06-D3(BJ)": 1.79}, "dipole_e_Å": -0.39}, {"state": "the path's start", "is": "a minimum", "energy_eV": -0.94, "lengths_Å": {"Ge49–F85": 3.21, "O87–H86": 1.48, "Ge42–H88": 5.01, "F85–H86": 0.99, "O87–H88": 0.98, "Ge49–Ge42": 2.46}}, {"state": "saddle 1", "is": "a saddle", "energy_eV": 0.23, "lengths_Å": {"Ge49–F85": 2.01, "O87–H86": 1.01, "Ge42–H88": 3.76, "F85–H86": 1.73, "O87–H88": 0.97, "Ge49–Ge42": 2.47}, "angles_deg": {"H86–F85–Ge49": 112, "Ge42–Ge49–F85": 86, "F85–H86–O87": 140, "H88–O87–H86": 108, "O87–H88–Ge42": 95, "Ge49–Ge42–H88": 75}, "imaginary_wavenumber_per_cm": 265, "stiff_vibrations_per_cm": [1590, 1701, 2073, 2659, 3103, 3707], "bonded_neighbours_Å": {"Ge42": "Ge37 2.47, Ge50 2.47, Ge34 2.47, Ge49 2.47", "Ge49": "F85 2.01, S73 2.40, Ge42 2.47, Ge52 2.53, Ge41 2.54", "F85": "Ge49 2.01", "H86": "O87 1.01", "O87": "H88 0.97, H86 1.01, H89 1.13", "H88": "O87 0.97"}, "loewdin_charges_e": {"Ge42": -0.04, "Ge49": 0.44, "F85": -0.58, "H86": 0.42, "O87": -0.52, "H88": 0.45, "mean of all atoms": 0.03}, "gap_eV": {"r²SCAN+rVV10": 1.29, "HSE06-D3(BJ)": 1.69}, "dipole_e_Å": -0.19, "other_bonds_since_the_reactants": "S73–H89 formed"}, {"state": "intermediate 1", "is": "a minimum", "energy_eV": -0.03, "lengths_Å": {"Ge49–F85": 1.93, "O87–H86": 1.04, "Ge42–H88": 3.79, "F85–H86": 3.15, "O87–H88": 0.98, "Ge49–Ge42": 2.46}}, {"state": "saddle 2", "is": "a saddle", "energy_eV": 0.79, "lengths_Å": {"Ge49–F85": 1.89, "O87–H86": 0.99, "Ge42–H88": 1.74, "F85–H86": 2.96, "O87–H88": 1.41, "Ge49–Ge42": 2.82}, "angles_deg": {"H86–F85–Ge49": 95, "Ge42–Ge49–F85": 75, "F85–H86–O87": 91, "H88–O87–H86": 99, "O87–H88–Ge42": 150, "Ge49–Ge42–H88": 55}, "imaginary_wavenumber_per_cm": 883, "stiff_vibrations_per_cm": [1612, 2078, 2607, 3255, 3326], "bonded_neighbours_Å": {"Ge42": "H88 1.74, Ge50 2.46, Ge34 2.47, Ge37 2.47, Ge49 2.82", "Ge49": "F85 1.89, S73 2.28, Ge52 2.48, Ge41 2.60, Ge42 2.82", "F85": "Ge49 1.89", "H86": "O87 0.99", "O87": "H89 0.99, H86 0.99", "H88": "Ge42 1.74"}, "loewdin_charges_e": {"Ge42": -0.05, "Ge49": 0.57, "F85": -0.55, "H86": 0.38, "O87": -0.59, "H88": 0.18, "mean of all atoms": 0.03}, "gap_eV": {"r²SCAN+rVV10": 1.21, "HSE06-D3(BJ)": 1.59}, "dipole_e_Å": -0.26}, {"state": "the path's end", "is": "a minimum", "energy_eV": -0.14, "lengths_Å": {"Ge49–F85": 1.8, "O87–H86": 0.97, "Ge42–H88": 1.53, "F85–H86": 3.0, "O87–H88": 2.98, "Ge49–Ge42": 3.72}, "stiff_vibrations_per_cm": [1664, 2070, 2084, 2442, 3664, 3721], "bonded_neighbours_Å": {"Ge42": "H88 1.53, Ge34 2.43, Ge37 2.43, Ge50 2.45", "Ge49": "F85 1.80, S73 2.23, Ge52 2.47, Ge41 2.57", "F85": "Ge49 1.80", "H86": "O87 0.97", "O87": "H86 0.97, H89 0.97", "H88": "Ge42 1.53"}, "loewdin_charges_e": {"Ge42": 0.1, "Ge49": 0.65, "F85": -0.49, "H86": 0.39, "O87": -0.72, "H88": -0.05, "mean of all atoms": 0.03}, "gap_eV": {"r²SCAN+rVV10": 1.35, "HSE06-D3(BJ)": 1.75}, "dipole_e_Å": -0.34}, {"state": "the surface after the step", "is": "a minimum", "lengths_Å": {"Ge49–F85": 1.77, "Ge42–H88": 1.53, "Ge49–Ge42": 3.7}, "stiff_vibrations_per_cm": [2071, 2092, 2474], "bonded_neighbours_Å": {"Ge42": "H88 1.53, Ge37 2.42, Ge34 2.43, Ge50 2.44", "Ge49": "F85 1.77, S73 2.23, Ge52 2.47, Ge41 2.57", "F85": "Ge49 1.77", "H88": "Ge42 1.53"}, "loewdin_charges_e": {"Ge42": 0.09, "Ge49": 0.68, "F85": -0.49, "H88": -0.04, "mean of all atoms": 0.03}, "gap_eV": {"r²SCAN+rVV10": 1.37, "HSE06-D3(BJ)": 1.77}, "band_edges_from_the_vacuum_eV": {"r²SCAN+rVV10": {"highest_filled": -5.51, "lowest_empty": -4.14}, "HSE06-D3(BJ)": {"highest_filled": -5.73, "lowest_empty": -3.96}}, "dipole_e_Å": -0.42}, {"state": "the leaving gas", "is": "a molecule of H₂O", "lengths_Å": {"O87–H86": 0.96}, "stiff_vibrations_per_cm": [1641, 3812, 3913], "bonded_neighbours_Å": {"H86": "O87 0.96", "O87": "H89 0.96, H86 0.96"}, "loewdin_charges_e": {"H86": 0.43, "O87": -0.73, "mean of all atoms": 0.04}, "homo_lumo_gap_eV": {"r²SCAN+rVV10": 7.22, "HSE06-D3(BJ)": 7.97}}]}, "structures": {"about": "Positions in Å of the reacting groups and the atoms that hold them, with the vacuum along +z. The minima and saddles are r²SCAN+rVV10's. The slab is periodic in its plane, so two bonded atoms may be printed a cell apart.", "the path's start": "Ge34 5.66 8.48 12.72; Ge37 8.50 5.65 12.48; Ge41 4.31 4.16 13.98; Ge42 7.15 6.99 14.02; Ge49 6.18 5.10 15.25; Ge50 9.02 7.99 15.24; Ge52 7.95 3.32 15.30; S73 5.52 5.62 17.36; F85 8.66 5.35 17.29; H86 8.50 5.81 18.15; O87 8.20 6.63 19.34; H88 8.24 7.49 18.88; H89 7.26 6.50 19.52", "saddle 1": "Ge34 5.65 8.49 12.69; Ge37 8.46 5.65 12.49; Ge41 4.39 4.20 14.02; Ge42 7.12 7.03 14.04; Ge49 6.23 5.21 15.46; Ge50 9.08 7.97 15.21; Ge52 7.94 3.34 15.36; S73 4.63 5.51 17.23; F85 7.29 6.05 16.94; H86 6.66 7.60 17.39; O87 5.78 8.04 17.62; H88 5.65 8.79 17.01; H89 5.09 7.17 17.42", "saddle 2": "Ge34 5.66 8.51 12.65; Ge37 8.44 5.59 12.52; Ge41 4.43 4.23 14.10; Ge42 7.11 7.06 14.01; Ge49 6.41 4.88 15.65; Ge50 9.06 8.00 15.18; Ge52 8.11 3.09 15.31; S73 5.32 5.00 17.65; F85 7.80 5.76 16.58; H86 6.35 8.33 16.82; O87 5.52 7.92 16.46; H88 6.08 7.16 15.41; H89 5.31 7.17 17.08", "the path's end": "Ge34 5.64 8.58 12.64; Ge37 8.47 5.65 12.44; Ge41 4.34 4.10 14.19; Ge42 7.14 7.11 13.86; Ge49 6.12 4.28 16.04; Ge50 9.00 7.93 15.23; Ge52 8.18 3.13 15.32; S73 5.80 3.04 17.86; F85 6.38 5.87 16.82; H86 6.20 8.87 16.68; O87 5.42 8.44 16.30; H88 6.17 6.16 14.54; H89 5.56 7.51 16.52"}, "run_times": ["search for the step's paths with the learned potential PET-MAD and D3(BJ) (89 atoms): 1,794 s on 16 vCPUs (Intel Xeon).", "starts for a second search with the learned potential PET-MAD and D3(BJ) (89 atoms): 225 s on 8 vCPUs (AMD EPYC).", "searches for saddles and their ends with a learned potential, and not DFT (89 atoms): 93 s on one shared H100.", "r²SCAN+rVV10 relaxation, with the learned potential PET-MAD choosing the steps, 14 runs (84 to 89 atoms): 56 to 179 s each on 16 vCPUs (AMD EPYC, Intel Xeon).", "r²SCAN+rVV10 single point, with a search for lower electronic states, 19 runs (84 to 89 atoms): 106 to 679 s each on 16 vCPUs (AMD EPYC, Intel Xeon).", "r²SCAN+rVV10 relaxation of a molecule in the DFT code, with the learned potential PET-MAD choosing the steps, 3 runs (2 to 3 atoms): 11 to 16 s each on 8 vCPUs (AMD EPYC).", "r²SCAN+rVV10 single point of a molecule in the DFT code, with a search for lower electronic states, 3 runs (2 to 3 atoms): 12 to 17 s each on 8 vCPUs (AMD EPYC).", "r²SCAN+rVV10 search for saddles and their ends in the DFT code, with the learned potential PET-MAD choosing the steps (89 atoms): 6,157 s on 16 vCPUs (Intel Xeon).", "search for the lowest product with the learned potential PET-MAD and D3(BJ), 2 runs (86 to 89 atoms): 220 to 227 s each on 16 vCPUs (AMD EPYC, Intel Xeon).", "first guesses at the step's saddles with the learned potential PET-MAD and D3(BJ) (86 atoms): 223 s on 16 vCPUs (AMD EPYC).", "relaxations with a learned potential, and not DFT (86 atoms): 30 s on one shared H100.", "checks of the proposed structures with the learned potential PET-MAD and D3(BJ) (86 atoms): 16 s on 8 vCPUs (Intel Xeon).", "rev-vdW-DF2 single point, with a search for lower electronic states, 2 runs (84 to 86 atoms): 88 to 185 s each on 16 vCPUs (AMD EPYC, Intel Xeon).", "RPBE single point, with a search for lower electronic states, 2 runs (84 to 86 atoms): 80 to 129 s each on 16 vCPUs (AMD EPYC).", "HSE06-D3(BJ) single point, with a search for lower electronic states (86 atoms): 32 s on one H100.", "ωB97M-V single point, with a search for lower electronic states (86 atoms): 75 s on one H100.", "rev-vdW-DF2 single point of a molecule in the DFT code, with a search for lower electronic states, 3 runs (2 to 3 atoms): 9 to 33 s each on 8 vCPUs (AMD EPYC, Intel Xeon).", "RPBE single point of a molecule in the DFT code, with a search for lower electronic states, 3 runs (2 to 3 atoms): 6 to 19 s each on 8 vCPUs (AMD EPYC, Intel Xeon).", "HSE06-D3(BJ) single point of a molecule in the DFT code, with a search for lower electronic states, 3 runs (2 to 3 atoms): 12 to 44 s each on 8 vCPUs (AMD EPYC, Intel Xeon).", "ωB97M-V single point of a molecule in the DFT code, with a search for lower electronic states, 3 runs (2 to 3 atoms): 30 to 96 s each on 8 vCPUs (AMD EPYC, Intel Xeon).", "HSE06-D3(BJ) single point, with a search for lower electronic states (84 atoms): 885 s on 16 vCPUs (AMD EPYC).", "ωB97M-V single point, with a search for lower electronic states (84 atoms): 6,682 s on 16 vCPUs (AMD EPYC 9755).", "rev-vdW-DF2 single points on 5 structures in the DFT code, with a search for lower electronic states (89 atoms): 1,177 s on 16 vCPUs (Intel Xeon).", "RPBE single points on 5 structures in the DFT code, with a search for lower electronic states (89 atoms): 965 s on 16 vCPUs (Intel Xeon).", "HSE06-D3(BJ) single points on 5 structures in the DFT code, with a search for lower electronic states (89 atoms): 7,758 s on 16 vCPUs (Intel Xeon).", "a run of the DFT code that needed more memory (89 atoms): 9,397 s on 16 vCPUs (Intel Xeon).", "ωB97M-V single points on 5 structures in the DFT code, with a search for lower electronic states (89 atoms): 388 s on one H100.", "r²SCAN+rVV10 force constants by finite differences in the DFT code, 6 runs (84 to 89 atoms): 770 to 2,222 s each on 16 vCPUs (AMD EPYC, Intel Xeon).", "r²SCAN+rVV10 force constants by finite differences in the DFT code, 3 runs (2 to 3 atoms): 25 to 146 s each on 8 vCPUs (AMD EPYC, Intel Xeon)."]}